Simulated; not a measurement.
{"formula": "In2Se5", "space_group": "C2/m", "property": "spin–orbit splittings at the band edges", "method": {"name": "r²SCAN with spin–orbit coupling", "program": "dft", "known_error": "In our tests on 11 semiconductors with no atom heavier than tellurium, r²SCAN's split-off energies were typically 5% under the measured ones (in Carrier and Wei, arXiv:cond-mat/0403409), while its gaps are usually too narrow, and its spin splittings have had only one test against measurement (Sakano et al., arXiv:1205.3005)."}, "notes": ["The bands, and so the gap, were made self-consistent with spin–orbit coupling, with no atom moved.", "The crystal has an inversion, which with time reversal keeps every level twofold, so no band's spins are split.", "Coordinates of k are in the reciprocal axes of the conventional cell."], "caution": "The crystal's structure or ground state is in some doubt; see the notes after the results.", "values": {"r²SCAN_gap_without_the_coupling_eV": 1.08, "r²SCAN_gap_with_the_coupling_eV": 1.06, "valence_top_at": "near k = (0.21, 0, 0.38)", "conduction_bottom_at": "near k = (0.52, 0, −0.33)", "valence_spin_splitting_meV": 0, "valence_spin_splitting_coefficient_α_eV_Å": 0, "conduction_spin_splitting_meV": 0, "conduction_spin_splitting_coefficient_α_eV_Å": 0}, "structure": {"cell": {"a": 12.684, "b": 3.935, "c": 9.192, "beta": 123.75}, "sites": [["In", "4i", 0.3883, 0, 0.6129], ["Se", "2a", 0, 0, 0], ["Se", "4i", 0.1761, 0, 0.6113], ["Se", "4i", 0.4022, 0, 0.0926]], "relaxed_in": "r²SCAN+rVV10", "starting_structure": "a calculated one from the Open Quantum Materials Database"}, "ground_state": {"method": "r²SCAN+rVV10", "program": "dft", "energy_above_hull_meV_per_atom": 55, "magnetic_order": "none"}, "notes_on_the_results": {"notes": ["Without the coupling, neither edge is a threefold level that lies clear of the other bands, so no split-off energy is given.", "The remaining notes are on the crystal's structure and ground state.", "Another structure of this formula, one built by analogy with a form of In₂Te₅, in space group Cc, lies 36 meV per atom below the crystal.", "At its size, the gap in r²SCAN+rVV10 is typically 20 to 40% too narrow, by our tests, and can be under half the real one."]}, "run_times": {"this_property": ["r²SCAN single point, 2 runs (7 atoms): 6 s (200 k-points) and 23 s (60 k-points) on 4 vCPUs (AMD EPYC).", "r²SCAN single point with band energies, 3 runs (7 atoms, 60 k-points): from 6 s (bands at 35 k-points) to 9 s (bands at 49 k-points) on 4 vCPUs, summing to 23 s.", "r²SCAN+SOC single point with band energies (7 atoms, 60 k-points, with a search for the band edges over many further k-points): 9 s on 16 vCPUs (AMD EPYC).", "Together these used 5.9 vCPU-minutes."]}}